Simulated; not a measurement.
{"formula": "PdCu5Zn6", "space_group": "Cmmm", "property": "relaxed structure and formation energy", "method": {"name": "r²SCAN", "program": "dft", "known_error": "On alloys and other crystals with few anions or none in our tests, it missed measured formation enthalpies by 0.05 eV per atom and volumes by 1.5% on average. Its competing phases and elements may have used any of our builds. Put on one zero, their energies agreed within 0.13 meV per atom in nine of ten, but about one magnetic run in fifty ended in another state."}, "notes": ["The hull is built from a list of measured and predicted phases of these elements, in the same method. Most of those were relaxed by a learned potential and then loosely by DFT, which in a few left the potential's cell as it was.", "In our tests the cohesive energies of 22 transition metals missed by 0.4 eV per atom on average, and a compound carries its elements' errors in proportion.", "The states at the Fermi level are averaged over about 0.1 eV.", "A label such as Cu1 counts that element's sites, in the structure's order.", "The formation energy is relative to fcc Pd (ferromagnetic in r²SCAN, unlike the real metal; the moments lower that metal by about 10 meV per Pd atom), fcc Cu and hcp Zn.", "Our list of phases has no other structure of this formula, so none was compared."], "values": {"formation_energy_eV_per_atom": -0.178, "energy_above_hull_meV_per_atom": 13, "cohesive_energy_eV_per_atom": 2.88, "band_gap_eV": 0.0, "states_at_fermi_level_per_eV_per_atom": 0.26, "unenhanced_sommerfeld_coefficient_mJ_per_K2_per_mol_of_atoms": 0.61, "density_g_per_cm3": 8.86, "volume_Å3_per_atom": 12.75, "magnetic_order": "none", "dimensions_of_bonding": 3, "is_polar": false, "nearest_neighbours_Å": {"Cu–Zn": 2.53, "Pd–Zn": 2.59}, "neighbours": {"Pd": "8 Zn (4 at 2.59 and 4 at 2.60 Å) and 4 Cu at 2.82 Å [cuboctahedron]", "Cu1": "8 Zn (4 at 2.53 and 4 at 2.56 Å) and 4 Cu at 2.80 Å [cuboctahedron]", "Cu2": "8 Zn (2 at 2.54, 4 at 2.58 and 2 at 2.63 Å), 2 Cu at 2.72 Å and 2 Pd at 2.82 Å [cuboctahedron]", "Cu3": "8 Zn (2 at 2.53, 4 at 2.54 and 2 at 2.55 Å) and 4 Cu (2 at 2.77 and 2 at 2.80 Å) [cuboctahedron]", "Zn1": "6 Cu (2 at 2.53, 2 at 2.55 and 2 at 2.63 Å), 2 Pd at 2.59 Å and 4 Zn at 2.80 Å", "Zn2": "7 Cu at 2.53 to 2.58 Å, 1 Pd at 2.60 Å and 4 Zn (2 at 2.77 and 2 at 2.80 Å) [cuboctahedron]"}, "shortest_distances_of_other_pairs_Å": {"Pd–Pd": 3.94}, "lowest_mixture_of_other_formulas": [{"formula": "Cu5Zn8", "space_group": "I-43m", "share_of_atoms": 0.57, "formation_energy_eV_per_atom": -0.126, "structure_is_from": "the Materials Project"}, {"formula": "Cu3Zn", "space_group": "Pm-3m", "share_of_atoms": 0.263, "formation_energy_eV_per_atom": -0.076, "structure_is_by_analogy": true}, {"formula": "PdZn", "space_group": "P4/mmm", "share_of_atoms": 0.167, "formation_energy_eV_per_atom": -0.596, "structure_is_from": "the Materials Project"}], "energy_above_that_mixture_meV_per_atom": 13}, "structure": {"cell": {"a": 3.937, "b": 11.84, "c": 6.564}, "sites": [["Pd", "2a", 0, 0, 0], ["Cu", "2d", 0, 0, 0.5], ["Cu", "4i", 0, 0.3295, 0], ["Cu", "4j", 0, 0.3322, 0.5], ["Zn", "4l", 0, 0.5, 0.257], ["Zn", "8n", 0, 0.1678, 0.2545]], "relaxed_in": "r²SCAN", "before_relaxation": {"source": "a calculated one from the Alexandria database", "space_group": "C2/m", "cell": {"a": 3.86, "b": 11.606, "c": 7.15, "beta": 90.88}, "sites": [["Pd", "2a", 0, 0, 0], ["Cu", "2c", 0, 0, 0.5], ["Cu", "4g", 0, 0.3289, 0], ["Cu", "4h", 0, 0.3316, 0.5], ["Zn", "4i", 0.4986, 0, 0.7441], ["Zn", "8j", 0.0006, 0.1673, 0.7473]]}}, "notes_on_the_results": {"notes": ["DFT reaches this structure both by itself and after a learned potential has taken the relaxation's first steps. No distortion of lower symmetry was looked for, except any that an order of spins or orbitals brings, so the crystal may be unstable against one.", "The crystal's relaxation began in space group C2/m with 12 atoms in the primitive cell, and ended within 0.03 Å of the higher symmetry of space group Cmmm.", "No lower state came from starting with parallel spins."]}, "run_times": {"relaxation_and_ground_state": ["The learned potential PET-MAD, first guess at the structure, which DFT may not use (12 atoms): 10 s on 4 vCPUs (AMD EPYC).", "r²SCAN single point, 6 runs (12 atoms): from 14 s (216 k-points, light settings) to 31 s (540 k-points) on 4 vCPUs (AMD EPYC), summing to 2.1 min.", "r²SCAN relaxation, 3 runs (12 atoms): from 8 s (96 k-points, 4 steps) to 18 s (540 k-points, 5 steps) on 16 vCPUs (AMD EPYC), summing to 42 s.", "r²SCAN single point with band energies (12 atoms, 300 k-points, bands at 244 k-points): 18 s on 16 vCPUs (AMD EPYC).", "Together these used 25 vCPU-minutes."]}}